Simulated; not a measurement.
{"formula": "C16H14Cl2N2O2", "space_group": "P2_1/c", "property": "relaxed structure and formation energy", "method": {"name": "r²SCAN+rVV10", "program": "dft", "known_error": "On molecular and organic crystals with hydrogen in our tests, none with a Hubbard U, it put 14 formation energies 0.1 eV per atom below their measured enthalpies, and made volumes 5% too small, on average. Its competing phases and elements may have used any of our builds. Put on one zero, their energies agreed within 0.13 meV per atom in nine of ten, but about one magnetic run in fifty ended in another state."}, "notes": ["The hull is built from a list of measured and predicted phases of these elements, in the same method. Most of those were relaxed by a learned potential and then loosely by DFT, which in a few left the potential's cell as it was.", "The formation energy leaves out zero-point energy, which matters with so much hydrogen, and in our tests those of compounds rich in N–H bonds lay 0.06 to 0.19 eV per atom below their measured enthalpies.", "The cohesive energy is relative to free atoms, and not to free molecules.", "An organic compound can lie far above the hull and still keep, since its bonds change only over high barriers.", "The groups are judged by their atoms' distances, and leave out bonds to metals.", "A label such as C1 counts that element's sites, in the structure's order.", "The formation energy is relative to graphite, H₂ molecules, O₂ molecules, N₂ molecules and Cl₂ molecules.", "Our list of phases has no other structure of this formula, so none was compared.", "In a crystal of molecules, the gap in r²SCAN+rVV10 was typically 35 to 45% narrower than by G₀W₀ in our tests."], "caution": "Some of these results are doubtful; see the notes after them.", "values": {"formation_energy_eV_per_atom": -0.183, "energy_above_hull_meV_per_atom": 248, "cohesive_energy_eV_per_atom": 5.02, "band_gap_eV": 3.74, "gap_is_direct": false, "least_direct_gap_eV": 3.9, "density_g_per_cm3": 1.58, "volume_Å3_per_atom": 9.85, "magnetic_order": "none", "covalent_groups_of_non_metals_per_formula_unit": {"C16H14Cl2N2O2": 1}, "dimensions_of_bonding": 0, "is_polar": false, "nearest_neighbours_Å": {"H–N": 1.02, "C–H": 1.08, "C–O": 1.23, "C–C": 1.39, "C–Cl": 1.73}, "neighbours": {"C1, C5, C6 and C7": "1 H at 1.08 Å and 2 C at 1.39 to 1.40 Å (C–C–C 120 to 121°)", "C2": "1 O at 1.23 Å, 1 N at 1.36 Å and 1 C at 1.51 Å", "C3": "2 H at 1.09 and 1.10 Å (106° apart) and 2 C at 1.51 and 1.52 Å (C–C–C 112°)", "C4": "2 C at 1.40 Å and 1 N at 1.41 Å", "C8": "2 C at 1.39 and 1.40 Å (121° apart) and 1 Cl at 1.73 Å", "H1, H2, H3, H4, H5 and H6": "1 C at 1.08 to 1.10 Å", "H7": "1 N at 1.02 Å, facing 1 O at 1.93 Å (N–H···O 161°)", "O": "1 C at 1.23 Å", "N": "1 H at 1.02 Å and 2 C at 1.36 and 1.41 Å (C–N–C 125°)", "Cl": "1 C at 1.73 Å"}, "lowest_mixture_of_other_formulas": [{"formula": "C", "share_of_atoms": 0.431}, {"formula": "NH4Cl", "space_group": "P-43m", "share_of_atoms": 0.333, "formation_energy_eV_per_atom": -0.706, "structure_is_from": "the Materials Project"}, {"formula": "H2O", "space_group": "R-3", "share_of_atoms": 0.167, "formation_energy_eV_per_atom": -1.067, "structure_is_from": "the Materials Project"}, {"formula": "CH4", "space_group": "I-43m", "share_of_atoms": 0.069, "formation_energy_eV_per_atom": -0.258, "structure_is_from": "the Materials Project"}], "energy_above_that_mixture_meV_per_atom": 248}, "structure": {"cell": {"a": 4.805, "b": 10.75, "c": 13.965, "beta": 100.48}, "sites": [["C", "4e", 0.014, 0.0957, 0.2921], ["C", "4e", 0.028, 0.669, 0.4558], ["C", "4e", 0.0935, 0.0571, 0.0005], ["C", "4e", 0.1007, 0.1317, 0.6252], ["C", "4e", 0.1301, 0.5592, 0.9173], ["C", "4e", 0.1879, 0.053, 0.3761], ["C", "4e", 0.217, -0.0254, 0.7512], ["C", "4e", 0.2707, 0.0879, 0.7108], ["H", "4e", 0.057, 0.1836, 0.2601], ["H", "4e", 0.1122, 0.0826, 0.9258], ["H", "4e", 0.2592, 0.5917, 0.9841], ["H", "4e", 0.3087, 0.0385, 0.0381], ["H", "4e", 0.3547, 0.5576, 0.3164], ["H", "4e", 0.3666, 0.109, 0.4098], ["H", "4e", 0.3745, 0.2362, 0.0841], ["O", "4e", 0.2832, 0.6802, 0.4564], ["N", "4e", 0.1662, 0.2558, 0.0831], ["Cl", "4e", 0.4481, 0.6767, 0.7304]], "relaxed_in": "r²SCAN+rVV10", "before_relaxation": {"source": "a measured one from the Crystallography Open Database", "space_group": "P2_1/c", "cell": {"a": 4.82, "b": 11.445, "c": 14.378, "beta": 101.28}, "sites": [["C", "4e", 0.0088, 0.0569, 0.2966], ["C", "4e", 0.0209, 0.6539, 0.4476], ["C", "4e", 0.0973, 0.048, 0.0129], ["C", "4e", 0.1062, 0.1565, 0.6261], ["C", "4e", 0.1149, 0.5869, 0.9185], ["C", "4e", 0.1736, 0.0188, 0.3796], ["C", "4e", 0.2113, 0.0099, 0.7484], ["C", "4e", 0.2674, 0.1162, 0.7111], ["H", "4e", 0.047, 0.1283, 0.271], ["H", "4e", 0.1685, 0.0713, 0.957], ["H", "4e", 0.2259, 0.6114, 0.9755], ["H", "4e", 0.2571, 0.0201, 0.0594], ["H", "4e", 0.3238, 0.5164, 0.3045], ["H", "4e", 0.325, 0.0639, 0.4099], ["H", "4e", 0.342, 0.213, 0.091], ["O", "4e", 0.2724, 0.6638, 0.4469], ["N", "4e", 0.1714, 0.2367, 0.0867], ["Cl", "4e", 0.4593, 0.7011, 0.7281]]}}, "measured": ["Measured at an unlisted temperature: a = 4.820 Å, b = 11.445 Å, c = 14.378 Å and β = 101.28° (Saraswathi et al., Acta Crystallographica E, 2011; COD 2229977). The relaxed volume is 8.8% smaller. In the measured cell, the relaxed fractional coordinates put the farthest atom 0.66 Å from its measured place."], "notes_on_the_results": {"notes": ["DFT reaches this structure both by itself and after a learned potential has taken the relaxation's first steps. No distortion of lower symmetry was looked for, except any that an order of spins or orbitals brings, so the crystal may be unstable against one.", "The crystal's relaxation moved far from the starting structure.", "Its volume ends 9% smaller and its cell's b ends 6% shorter than in the measured structure from which it began. The calculation leaves out thermal and zero-point expansion.", "The strongest bonds, judged by their lengths, form separate C₁₆H₁₄O₂N₂Cl₂ groups, and the shortest contact between those is H–O at 1.93 Å. Between atoms other than H it is O–N at 2.91 Å.", "No moments survive from a start with parallel spins.", "The band gap is indirect, from the zone-boundary point k = (0.5, 0, 0) to Γ. The least direct gap lies at Γ. Here k is in the reciprocal axes of the conventional cell."]}, "run_times": {"relaxation_and_ground_state": ["The learned potential PET-MAD, first guess at the structure, which DFT may not use (72 atoms): 28 s on 4 vCPUs (AMD EPYC).", "r²SCAN+rVV10 single point, 2 runs (72 atoms, 12 k-points, spin-polarised): 30 to 40 s each on 16 vCPUs (Intel Xeon).", "r²SCAN+rVV10 relaxation, 5 runs (72 atoms): from 20 s (20 k-points, 2 steps) to 2.0 min (12 k-points, 22 steps) on 16 vCPUs (Intel Xeon), summing to 4.6 min.", "r²SCAN+rVV10 single point with band energies, 3 runs (72 atoms, 20 k-points): from 16 s (bands at 15 k-points) to 1.7 min (bands at 55 k-points) on 16 vCPUs (Intel Xeon), summing to 2.2 min.", "Together these used 2.2 vCPU-hours."]}}